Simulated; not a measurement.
{"formula": "EuAg4Sb2", "space_group": "R-3m", "property": "magnetic moments under pressure", "method": {"name": "r²SCAN, from cells of slightly less and more volume with the shape and atoms relaxed, at 0 K", "program": "dft", "known_error": "In our tests of r²SCAN on three strongly magnetic metals, the net moment's fall with pressure was within 12% of the measured one in two of them, but three times too small in YFe₂, and in 29 crystals whose d ln m/d ln V was 1 or more, another meta-GGA found no magnetic order in half, and typically differed by a factor of two in the rest."}, "notes": ["The values leave out spin–orbit coupling.", "The remaining notes are on the crystal's structure and ground state.", "r²SCAN puts Eu's filled 4f levels too high, which narrows the gap of a compound of divalent Eu or closes it, and its volume can be 5% too small.", "r²SCAN can choose the wrong magnetic order in a metal."], "values": {"log_moment_slope_with_log_volume": 0.06, "hydrostatic_bulk_modulus_GPa": 57.9}, "structure": {"cell": {"a": 4.72, "c": 24.763}, "sites": [["Eu", "3a", 0, 0, 0], ["Ag", "6c", 0, 0, 0.1439], ["Ag", "6c", 0, 0, 0.435], ["Sb", "6c", 0, 0, 0.2585]], "relaxed_in": "r²SCAN", "starting_structure": "a measured one from the Crystallography Open Database"}, "ground_state": {"method": "r²SCAN", "program": "dft", "energy_above_hull_meV_per_atom": 4, "magnetic_order": "ferromagnetic"}, "notes_on_the_results": {"notes": ["With 2% less and more volume (steps of 0.02 in ln V), and the shape and atoms relaxed, in the same magnetic order, the pressure changes by +1.22 and −1.10 GPa, which is a bulk modulus of 57.9 GPa. Each 1% of volume changes a by 0.25% and c by 0.49%.", "The integral of the spin density's size, which is 1.03 μB per atom, changes by −0.12% when squeezed and by +0.11% when stretched, so d ln m/d ln V is 0.06. The net moment changes by −0.012 and +0.012 μB per formula unit.", "The remaining notes are on the crystal's structure and ground state.", "Spin–orbit coupling takes the ground state's density of states at the Fermi level from 0.24 to 0.29 per eV per atom."]}, "run_times": {"this_property": ["r²SCAN relaxation in a fixed cell, 5 runs (7 atoms, 578 k-points, spin-polarised): from 16 s (1 step) to 25 s (3 steps) on 16 vCPUs (AMD EPYC), summing to 1.8 min."]}}